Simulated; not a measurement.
{"formula": "CaAg2PuCl8", "space_group": "P2/m", "property": "magnetic ground state among collinear orders", "method": {"name": "r²SCAN+rVV10", "program": "dft", "known_error": "On compounds of Ce, Yb and the actinides in our tests, it told rightly whether a magnet has a net moment or is an antiferromagnet in 29 of 41, and gave moments to 30 of 43 that have no magnetic order."}, "notes": ["The moments are spins alone, and a site's is that within a sphere whose radius is about 0.4 of its atom's shortest bond.", "A label such as Cl2 counts that element's sites, in the structure's order.", "The values with spin–orbit coupling rest on a further run, with no atom moved and the spins started along c. All the others leave it out. A small change in an actinide's spin doesn't show that the coupling matters little.", "A partly filled 5f shell has several states in r²SCAN, and a calculation can end in one that is up to 0.1 eV per atom above the lowest, with another gap and another ranking of the magnetic orders.", "The moments on plutonium are the spins alone, without the orbital moment, which opposes the spin and is usually as large or larger. The real moments on plutonium, and their order, may be quite different, or they may vanish. With five 5f electrons plutonium's real moment is about 1 μB at most, and with six it is zero, so a larger spin here doesn't mean a larger real moment.", "r²SCAN puts the filled 5f levels of plutonium too high and the empty ones too low, so the real gap may be much wider than r²SCAN's, as it was by 1.5 to 2 eV in our tests of three dioxides."], "caution": "Some of these results are doubtful; see the notes after them.", "structure": {"cell": {"a": 6.081, "b": 8.136, "c": 6.377, "beta": 92.54}, "sites": [["Ag", "2i", 0, 0.2421, 0], ["Ca", "1g", 0.5, 0, 0.5], ["Pu", "1h", 0.5, 0.5, 0.5], ["Cl", "2m", 0.2385, 0, 0.1576], ["Cl", "2n", 0.2366, 0.5, 0.1645], ["Cl", "4o", 0.2658, 0.2609, 0.6552]], "relaxed_in": "r²SCAN+rVV10", "starting_structure": "a calculated one from the Alexandria database"}, "values": {"magnetic_order": "antiferromagnetic", "kind_of_order_is_decided_in_this_method": false, "net_moment_μB_per_formula_unit": 0.0, "site_moments_μB": {"Pu": [4.04, -4.04], "Cl2": [0.04, -0.04]}, "with_spin_orbit": {"sizes_of_spin_moments_μB": {"Pu": 3.83}}, "without_it_on_the_same_k_points": {"sizes_of_spin_moments_μB": {"Pu": 4.04}}, "list_of_orders": [{"order": "the ground state's order (spins opposed in none of the Pu–Pu pairs at 6.08 Å, all at 6.38 Å and all at 8.14 Å)", "energy_meV_per_magnetic_atom": -1.2}, {"order": "spins opposed in none of the Pu–Pu pairs at 6.08 Å, all at 6.38 Å and none at 8.14 Å", "energy_meV_per_magnetic_atom": -1.1}, {"order": "spins opposed in all of the Pu–Pu pairs at 6.08 Å, none at 6.38 Å and all at 8.14 Å", "energy_meV_per_magnetic_atom": -1.1}, {"order": "spins opposed in all of the Pu–Pu pairs at 6.08 Å, none at 6.38 Å and none at 8.14 Å", "energy_meV_per_magnetic_atom": -1.1}, {"order": "parallel spins", "energy_meV_per_magnetic_atom": 0}]}, "ground_state": {"method": "r²SCAN+rVV10", "program": "dft", "energy_above_hull_meV_per_atom": 32}, "notes_on_the_results": {"notes": ["A run with spin–orbit coupling can settle in several states, so it was started both afresh and from the saved density of a run without the coupling. The start from the density gives the values with the coupling, since it ended 68 meV per Pu atom below the fresh start, which had a gap of 0.29 eV. These starts can't rule out a still lower state. Each run that read the density was on the DFT code, and its time includes a repeat of the run that saved it.", "By their coarse meshes of k-points, the list's energies can be several meV off.", "The magnetic order is undecided, since the lowest states are too close to rank with confidence. One of them has a net moment of 4.0 μB per formula unit, and the values are for another. Spins are parallel out to 6.08 Å, and opposed in all of the Pu–Pu pairs at 6.38 Å and in all at 8.14 Å. The spins form alternating (011) layers, 5.0 Å apart. With its spins parallel, the net moment is 4.00 μB per formula unit, which counts the spin outside the spheres too.", "This is the lowest state found from eight collinear starts. The list's distances and energies, per Pu, are from rougher runs with fewer k-points, on the structure relaxed from parallel spins. With the full k-points, and relaxed only where that promised a gain, this state lies 0.9 meV per Pu below parallel spins. Relaxing this order promised next to no gain, so its structure is the one to which the parallel start relaxed. The gap depends on the order: in r²SCAN+rVV10 and on the same k-points, another state, with a net moment of 4.0 μB per formula unit, has a gap that is 0.10 eV narrower. The list leaves out further states, from −0.8 up."]}}